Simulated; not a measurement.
{"formula": "ZnGa2GeN4", "space_group": "I-42m", "property": "surface energy and band edges", "of": {"face": "(1 1 2)", "terminations": ["half a plane of N, with ZnGa2Ge at 1.86 Å beneath it as cut", "2.5 N (out of 3 N), with N at 0.10 Å beneath it as cut"]}, "method": {"name": "r²SCAN on a slab", "program": "dft"}, "notes": ["The cut shares one plane's atoms unevenly between the two sides, and a face that ends in a whole plane can have very different values.", "The cut breaks 8.6 Ga–N (1.95 Å), 4.3 Zn–N (2.03 Å) and 1.4 Ge–N (1.86 Å) bonds per nm², for the two new faces together.", "The slab's two sides differ, so its energy and stress are their means, and any pair of numbers is in the order of the terminations.", "The slab is bare and stoichiometric. A learned potential (PET-OMat) chose its cut.", "The remaining notes are on the crystal's structure and ground state.", "The gap in r²SCAN is typically 20 to 30% too narrow, by our tests."], "caution": "Some of these results are doubtful; see the notes after them.", "structure": {"cell": {"a": 4.524, "c": 8.867}, "sites": [["Zn", "2a", 0, 0, 0], ["Ga", "4d", 0, 0.5, 0.25], ["Ge", "2b", 0, 0, 0.5], ["N", "8i", 0.234, 0.234, 0.3748]], "relaxed_in": "r²SCAN", "starting_structure": "a calculated one from the Alexandria database", "slab": {"atoms": 96, "thickness_A": 15.6, "surface_cell": {"a": 5.47, "b": 12.8, "gamma": 90.0}}}, "values": {"mean_surface_energy_J_per_m2": null, "ionisation_energy_eV": null, "electron_affinity_eV": null}, "ground_state": {"method": "r²SCAN", "program": "dft", "energy_above_hull_meV_per_atom": 6, "magnetic_order": "none"}, "notes_on_the_results": {"notes": ["As cut, the slab has an electric field inside, from a polar cut or from charge that passes between its sides, and it wasn't relaxed. Another termination of this face needn't have one. Such a field tilts a slab's levels, and makes its energy depend on its thickness. So its figures are unreliable, and none is given as a value."], "on_the_method": {"known_error": "None applies, since it gives no value."}}, "run_times": {"this_property": ["The learned potential PET-OMat, first guess at the structure, which DFT may not use (8 atoms): 9 s on 4 vCPUs (Intel Xeon).", "The learned potential PET-OMat, screening and relaxations of candidate slabs, 4 runs (at most 128 atoms): from 64 s (1 face) to 4.0 min (13 faces) on 16 vCPUs, summing to 7.5 min.", "r²SCAN single point, 22 runs: from 13 s (48 atoms, 6 k-points, cell with vacuum) to 7.6 min (80 atoms, 70 k-points, cell with vacuum) on 16 vCPUs (AMD EPYC), summing to 33 min.", "r²SCAN single point, 11 runs: from 9 s (8 atoms, 128 k-points) to 2.2 min (8 atoms, 2,250 k-points) on 4 vCPUs (AMD EPYC), summing to 7.4 min.", "r²SCAN relaxation in a fixed cell, 6 runs (cell with vacuum): from 15 s (32 atoms, 9 k-points, 5 steps) to 95 s (80 atoms, 15 k-points, 5 steps) on 16 vCPUs, summing to 4.4 min.", "r²SCAN single point with band energies, 3 runs (cell with vacuum): from 42 s (48 atoms, 16 k-points, bands at 24 k-points) to 2.7 min (80 atoms, 24 k-points, bands at 29 k-points) on 16 vCPUs (AMD EPYC), summing to 5.5 min.", "r²SCAN single point with band energies, 2 runs (8 atoms, bands at 1 k-point): 6 s (75 k-points) and 8 s (5×5×5 k-mesh) on 4 vCPUs (AMD EPYC).", "HSE06 single point (8 atoms, 5×5×5 k-mesh): 8 s on 16 vCPUs (AMD EPYC).", "HSE06 single point, 3 runs (cell with vacuum): from 3.4 min (32 atoms, 9 k-points) to 24 min (48 atoms, 8 k-points) on 16 vCPUs (AMD EPYC), summing to 43 min.", "Together these used 25 vCPU-hours.", "These runs were for 7 cuts of its faces together."]}}